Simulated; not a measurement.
{"material": "Zr₃Co on ZnO(10-10)", "family": "contacts to zinc oxide and gallium oxide", "design": {"semiconductor": "ZnO", "face": "(10-10)", "contact": "Zr3Co"}, "name": "Zr₃Co on ZnO(10-10)", "semiconductor": "ZnO", "semiconductor_face": "(10-10)", "contact": "Zr3Co", "contact_structure": "relaxed from COD 1524752", "contact_space_group": "Cmcm", "spin": "parallel moments", "terminating_element": null, "segregated_element": null, "method": "Periodic cells of alternating semiconductor and contact, each with two interfaces and its own orientation of the contact, which takes the strain. The learned potential PET-MAD chose each cell's endings and arrangement. Our DFT code then relaxed all but the semiconductor's middle in r²SCAN (PAW, 480 eV). A barrier joins r²SCAN's Fermi level to the bulk's HSE06 band edges through the electrostatic potential in that middle, with spin–orbit coupling in the valence edge. It and the interface energy are means of the cell's two interfaces. The interface energy is against the bulk semiconductor and the strained contact, whose strain energy is the learned potential's, at the chemical potentials given, which are in the middle of any range that is left free, and against the pure element for any added atoms. That with no reservoir has each cell at the potentials that favour it least, of those that the two crystals allow. A relaxation has settled once its forces are under 0.12 eV/Å and the next step promises under 0.03 eV, or once they are under 0.35 eV/Å and two steps have gained under 0.03 eV.", "check_against_measurements": {"summary": "This method failed its comparison with measurements on such contacts. Against published electron barriers of 28 contacts on ZnO and β-Ga₂O₃, it was 0.57 eV off (root mean square), and 0.28 eV too low on average. The difference between two contacts was 0.75 eV off, which is worse than the 0.25 eV of predicting none, as it makes barriers vary with the metal far more than measured ones do. Compounds and interface energies are unchecked. That comparison came before the search was made to favour stoichiometric faces, and a rerun of most of its cases was still worse than predicting none. The calculated gaps of ZnO and β-Ga₂O₃ are only 2.50 and 4.19 eV, against a measured 3.35 (as quoted in Allen's thesis, University of Canterbury, 2008) and 4.88 (as quoted by Mock et al., Physical Review B 96, 245205, 2017), so hole barriers are probably too low. So these values are this method's, and aren't known to be a real contact's.", "properties": {}}, "notes": ["every interface is clean and at 0 K; the search lets the outer 3 to 4 Å of each crystal mix, which for a reactive metal can take up most or all of the contact, as that may be only 11 Å thick", "the search is short and can miss the lowest arrangement, and the barriers have no image lowering or band bending", "the k-mesh is shifted to leave out the zone's centre, so states at a band's very edge aren't sampled; a negative barrier means that the Fermi level lies in the band, and its size is rough", "VASP supplied the band edges' small steps from the k-mesh to the true extrema, and the spin–orbit shift", "in choosing the cells, any more or less O than a stoichiometric face has was priced at whichever end of the semiconductor's range of chemical potentials favours it least", "the learned potential has no spin; in r²SCAN the moments were set parallel and no other order was tried, though the real crystal may be antiferromagnetic or nonmagnetic"], "caution": "Some of these results are doubtful; see the notes after them.", "electron_barrier_eV": -0.27, "hole_barrier_eV": 2.77, "hse06_band_gap_eV": 2.5, "interface_energy_J_per_m2": -4.04, "interface_energy_with_no_reservoir_J_per_m2": -2.6, "values_are": "means over the cells", "cells_without_a_result": 0, "barrier_standard_error_eV": 0.27, "barrier_standard_error_is": "from the 0.27 eV by which such a contact's cells usually scatter", "chemical_potentials_against_the_elements_eV": {"Zn": -1.64, "O": -1.64, "Zr": -0.1, "Co": -0.3}, "cells": [{"contact_face": "(001)", "contact_strains_percent": [3.2, -5.4], "area_angstrom2": 67.7, "formula": "Co12O66Zn59Zr44", "electron_barrier_eV": -0.27, "hole_barrier_eV": 2.77, "interface_energy_J_per_m2": -4.04, "k_mesh": [4, 2, 1], "largest_force_eV_per_angstrom": 0.045, "relaxation_settled": true, "thickest_mixed_layer_angstrom": 3.9, "contact_atoms": 56, "contact_atoms_over_3.6_angstrom_from_the_semiconductors": 22, "structure_from_the_learned_potential": {"lattice_angstrom": [[3.239, 5.226, 0.0], [-9.716, 5.226, 0.0], [1.276, -4.439, 38.106]], "species": ["Co", "Zr", "Zr", "Co", "Co", "Zr", "Zr", "Zn", "O", "Zn", "Zr", "O", "Co", "Zr", "Zr", "O", "Zr", "O", "Zr", "Zr", "O", "Zn", "Zn", "O", "Zn", "O", "Zn", "O", "Zr", "O", "O", "Zn", "O", "O", "Zn", "Zn", "O", "Zn", "O", "Zn", "O", "O", "Zn", "O", "Zn", "Zn", "Zn", "O", "Zn", "O", "Zn", "O", "Zn", "O", "Zn", "O", "Zn", "O", "Zn", "O", "Zn", "O", "Zn", "O", "Zn", "O", "Zn", "O", "Zn", "O", "Zn", "O", "Zn", "O", "Zn", "O", "Zn", "O", "Zn", "O", "Zn", "O", "Zn", "O", "Zn", "O", "Zn", "O", "Zn", "O", "Zn", "O", "Zn", "O", "Zn", "O", "Zn", "O", "Zn", "O", "Zn", "O", "Zn", "O", "Zn", "O", "Zn", "O", "Zn", "O", "Zn", "Zn", "O", "Zn", "O", "O", "Zn", "O", "Zn", "Zn", "Zn", "O", "O", "O", "O", "Zn", "Zn", "O", "O", "O", "Zn", "Zr", "Zr", "O", "Zn", "O", "Zr", "Zr", "Zn", "O", "O", "Zr", "Zr", "Zn", "Zr", "O", "Co", "Zr", "Zr", "O", "Co", "Co", "Zr", "Co", "Zr", "Zr", "Zr", "Zr", "Zr", "Zr", "Zr", "Zr", "Zr", "Zr", "Zr", "Co", "Co", "Co", "Co", "Zr", "Zr", "Zr", "Zr", "Zr", "Zr", "Zr", "Zr", "Zr", "Zr", "Zr", "Zr"], "cartesian_positions_angstrom": [[-3.794, 4.533, -14.557], [-1.306, 3.084, -14.434], [-6.442, 4.412, -14.344], [1.735, 3.193, -14.349], [0.389, 1.026, -14.314], [-4.726, 7.034, -14.177], [0.717, 5.526, -13.961], [-2.18, 5.45, -12.892], [-4.371, 8.686, -12.856], [-7.282, 6.665, -12.764], [-6.244, 9.666, -12.638], [-1.966, 2.237, -12.494], [-4.785, 5.251, -12.507], [-4.059, 2.868, -12.326], [0.182, 3.1, -11.976], [1.441, 4.816, -11.977], [-6.674, 4.434, -10.972], [-2.484, 7.84, -10.798], [1.287, 6.289, -10.551], [-4.328, 6.571, -10.446], [-5.191, 8.417, -10.39], [-2.364, 4.105, -10.377], [-8.744, 6.342, -10.399], [-5.797, 5.478, -9.454], [-7.052, 8.392, -9.518], [2.698, 5.299, -9.388], [-0.115, 3.118, -9.287], [-2.814, 5.825, -9.198], [-1.392, 7.442, -9.02], [-0.008, 6.009, -8.995], [-3.057, 8.337, -7.682], [-6.407, 5.136, -7.572], [-3.433, 3.166, -7.498], [-6.506, 8.395, -7.569], [-6.498, 10.396, -7.463], [-3.244, 5.135, -7.386], [-0.051, 3.222, -7.363], [0.041, 5.16, -7.196], [-8.042, 5.754, -6.664], [-4.819, 7.84, -6.712], [-1.646, 5.859, -6.48], [-4.857, 5.847, -6.58], [-1.73, 2.576, -6.556], [1.675, 5.849, -6.465], [-8.061, 7.748, -6.558], [-1.742, 7.826, -6.284], [-1.623, 5.185, -4.586], [-1.638, 3.229, -4.704], [1.633, 5.188, -4.598], [1.62, 3.208, -4.714], [-4.865, 5.325, -4.668], [-4.859, 3.338, -4.576], [-8.092, 5.204, -4.687], [-4.839, 8.439, -4.791], [-3.239, 2.62, -3.74], [0.0, 5.866, -3.74], [0.0, 2.62, -3.74], [0.0, 0.64, -3.74], [-3.239, 7.846, -3.74], [-3.239, 5.866, -3.74], [-6.478, 7.846, -3.74], [-6.478, 5.866, -3.74], [0.0, 5.233, -1.87], [0.0, 3.253, -1.87], [0.0, 0.008, -1.87], [-6.478, 8.479, -1.87], [-3.239, 5.233, -1.87], [-3.239, 3.253, -1.87], [-6.478, 5.233, -1.87], [-3.239, 8.479, -1.87], [-1.619, 2.62, -0.935], [1.619, 5.866, -0.935], [1.619, 2.62, -0.935], [-8.097, 5.866, -0.935], [-4.858, 2.62, -0.935], [-1.619, 5.866, -0.935], [-4.858, 7.846, -0.935], [-4.858, 5.866, -0.935], [1.619, 5.233, 0.935], [1.619, 3.253, 0.935], [-8.097, 5.233, 0.935], [-4.858, 8.479, 0.935], [-1.619, 5.233, 0.935], [-1.619, 3.253, 0.935], [-4.858, 5.233, 0.935], [-4.858, 3.253, 0.935], [0.0, 2.62, 1.87], [0.0, 0.64, 1.87], [-6.478, 7.846, 1.87], [-6.478, 5.866, 1.87], [-3.239, 2.62, 1.87], [0.0, 5.866, 1.87], [-3.239, 7.846, 1.87], [-3.239, 5.866, 1.87], [0.0, 0.008, 3.74], [-6.478, 8.479, 3.74], [-6.478, 5.233, 3.74], [-3.239, 8.479, 3.74], [0.0, 5.233, 3.74], [0.0, 3.253, 3.74], [-3.239, 5.233, 3.74], [-3.239, 3.253, 3.74], [1.633, 2.587, 4.615], [-8.118, 5.838, 4.781], [-4.84, 7.872, 4.704], [-4.866, 5.871, 4.701], [-1.622, 2.568, 4.552], [1.625, 5.831, 4.698], [-4.875, 2.639, 4.653], [-1.621, 5.892, 4.623], [-1.702, 5.211, 6.418], [-4.831, 5.15, 6.506], [-1.635, 3.227, 6.405], [1.648, 5.228, 6.555], [1.745, 3.239, 6.526], [-4.751, 8.497, 6.608], [-8.17, 5.241, 6.67], [-4.888, 3.18, 6.569], [-3.232, 2.424, 7.231], [0.026, 2.748, 7.226], [-6.364, 7.838, 7.4], [-0.069, 5.68, 7.407], [-3.265, 5.806, 7.494], [-6.446, 5.787, 7.548], [-0.144, 0.762, 7.696], [-3.176, 7.896, 7.836], [-2.52, 4.932, 9.048], [-2.595, 2.868, 9.042], [0.167, 3.164, 9.242], [-6.083, 7.822, 9.405], [-0.045, 5.19, 9.435], [-6.109, 5.724, 9.598], [-0.708, 1.345, 9.724], [-8.126, 6.266, 9.996], [-3.837, 8.194, 10.321], [-4.484, 4.629, 10.325], [1.906, 3.215, 10.432], [-3.91, 2.607, 10.568], [-2.609, 5.863, 11.244], [2.847, 5.062, 11.113], [-1.985, 2.061, 11.415], [-8.175, 5.374, 11.948], [-0.978, 3.689, 12.389], [-6.136, 7.424, 12.504], [-4.825, 4.995, 12.711], [-4.452, 2.897, 12.587], [1.177, 2.748, 12.862], [1.57, 5.604, 12.837], [-3.36, 7.768, 13.088], [-0.426, 5.642, 13.388], [-6.728, 4.432, 14.551], [-0.873, 2.406, 14.476], [-3.555, 2.39, 14.493], [-5.062, 6.731, 14.722], [-2.164, 5.217, 14.688], [-6.027, 9.087, 14.756], [-7.829, 6.611, 14.843], [-4.93, 4.907, 16.366], [-3.36, 7.614, 16.393], [0.564, 3.752, 16.125], [-1.004, 0.951, 16.472], [-2.308, 3.576, 17.392], [-0.794, 6.264, 17.512], [-6.379, 7.594, 17.534], [-8.001, 4.934, 17.547], [-6.344, 5.741, 19.289], [-4.702, 8.352, 19.319], [-0.678, 4.41, 19.222], [-2.268, 1.807, 19.242], [0.35, 2.123, 19.122], [1.956, 4.722, 19.288], [-3.696, 6.03, 19.201], [-5.295, 3.428, 19.243], [-2.438, 3.686, 20.945], [-0.66, 6.219, 21.016], [-6.436, 7.535, 21.008], [-8.033, 4.957, 21.08], [-5.035, 5.051, 22.183], [-3.225, 7.555, 22.021], [0.544, 3.521, 22.079], [-0.93, 1.14, 22.117]]}, "structure_relaxed_in_r2scan": {"lattice_angstrom": [[3.239, 5.226, 0.0], [-9.716, 5.226, 0.0], [1.246, -4.424, 38.191]], "species": ["Co", "Zr", "Zr", "Co", "Co", "Zr", "Zr", "Zn", "O", "Zn", "Zr", "O", "Co", "Zr", "Zr", "O", "Zr", "O", "Zr", "Zr", "O", "Zn", "Zn", "O", "Zn", "O", "Zn", "O", "Zr", "O", "O", "Zn", "O", "O", "Zn", "Zn", "O", "Zn", "O", "Zn", "O", "O", "Zn", "O", "Zn", "Zn", "Zn", "O", "Zn", "O", "Zn", "O", "Zn", "O", "Zn", "O", "Zn", "O", "Zn", "O", "Zn", "O", "Zn", "O", "Zn", "O", "Zn", "O", "Zn", "O", "Zn", "O", "Zn", "O", "Zn", "O", "Zn", "O", "Zn", "O", "Zn", "O", "Zn", "O", "Zn", "O", "Zn", "O", "Zn", "O", "Zn", "O", "Zn", "O", "Zn", "O", "Zn", "O", "Zn", "O", "Zn", "O", "Zn", "O", "Zn", "O", "Zn", "O", "Zn", "O", "Zn", "Zn", "O", "Zn", "O", "O", "Zn", "O", "Zn", "Zn", "Zn", "O", "O", "O", "O", "Zn", "Zn", "O", "O", "O", "Zn", "Zr", "Zr", "O", "Zn", "O", "Zr", "Zr", "Zn", "O", "O", "Zr", "Zr", "Zn", "Zr", "O", "Co", "Zr", "Zr", "O", "Co", "Co", "Zr", "Co", "Zr", "Zr", "Zr", "Zr", "Zr", "Zr", "Zr", "Zr", "Zr", "Zr", "Zr", "Co", "Co", "Co", "Co", "Zr", "Zr", "Zr", "Zr", "Zr", "Zr", "Zr", "Zr", "Zr", "Zr", "Zr", "Zr"], "cartesian_positions_angstrom": [[-3.777, 4.516, -14.546], [-1.183, 3.064, -14.523], [-6.446, 4.405, -14.399], [1.765, 3.229, -14.331], [0.332, 0.86, -14.349], [-4.839, 7.028, -14.127], [0.8, 5.532, -13.999], [-2.124, 5.373, -12.895], [-4.254, 8.621, -12.883], [-7.464, 6.627, -12.82], [-6.182, 9.549, -12.491], [-2.017, 2.183, -12.529], [-4.698, 5.249, -12.476], [-4.042, 2.852, -12.342], [0.043, 3.245, -11.954], [1.494, 4.797, -11.967], [-6.59, 4.505, -11.036], [-2.455, 7.878, -10.777], [1.321, 6.297, -10.595], [-4.312, 6.648, -10.487], [-5.285, 8.454, -10.522], [-2.299, 4.222, -10.426], [-8.726, 6.423, -10.499], [-5.78, 5.544, -9.469], [-7.075, 8.414, -9.518], [2.756, 5.313, -9.419], [-0.112, 3.162, -9.31], [-2.802, 5.844, -9.201], [-1.38, 7.444, -9.026], [0.053, 6.091, -8.981], [-3.062, 8.371, -7.668], [-6.397, 5.178, -7.615], [-3.45, 3.197, -7.483], [-6.499, 8.412, -7.553], [-6.49, 10.416, -7.508], [-3.252, 5.159, -7.414], [-0.058, 3.244, -7.368], [0.055, 5.182, -7.235], [-8.038, 5.766, -6.667], [-4.81, 7.863, -6.722], [-1.642, 5.879, -6.487], [-4.853, 5.872, -6.573], [-1.735, 2.589, -6.576], [1.686, 5.866, -6.464], [-8.067, 7.76, -6.574], [-1.752, 7.853, -6.281], [-1.623, 5.191, -4.614], [-1.64, 3.233, -4.7], [1.636, 5.19, -4.621], [1.618, 3.21, -4.705], [-4.865, 5.334, -4.686], [-4.86, 3.345, -4.558], [-8.091, 5.211, -4.715], [-4.84, 8.446, -4.772], [-3.239, 2.62, -3.74], [0.0, 5.866, -3.74], [0.0, 2.62, -3.74], [0.0, 0.64, -3.74], [-3.239, 7.846, -3.74], [-3.239, 5.866, -3.74], [-6.478, 7.846, -3.74], [-6.478, 5.866, -3.74], [0.0, 5.233, -1.87], [0.0, 3.253, -1.87], [0.0, 0.008, -1.87], [-6.478, 8.479, -1.87], [-3.239, 5.233, -1.87], [-3.239, 3.253, -1.87], [-6.478, 5.233, -1.87], [-3.239, 8.479, -1.87], [-1.619, 2.62, -0.935], [1.619, 5.866, -0.935], [1.619, 2.62, -0.935], [-8.097, 5.866, -0.935], [-4.858, 2.62, -0.935], [-1.619, 5.866, -0.935], [-4.858, 7.846, -0.935], [-4.858, 5.866, -0.935], [1.619, 5.233, 0.935], [1.619, 3.253, 0.935], [-8.097, 5.233, 0.935], [-4.858, 8.479, 0.935], [-1.619, 5.233, 0.935], [-1.619, 3.253, 0.935], [-4.858, 5.233, 0.935], [-4.858, 3.253, 0.935], [0.0, 2.62, 1.87], [0.0, 0.64, 1.87], [-6.478, 7.846, 1.87], [-6.478, 5.866, 1.87], [-3.239, 2.62, 1.87], [0.0, 5.866, 1.87], [-3.239, 7.846, 1.87], [-3.239, 5.866, 1.87], [0.0, 0.008, 3.74], [-6.478, 8.479, 3.74], [-6.478, 5.233, 3.74], [-3.239, 8.479, 3.74], [0.0, 5.233, 3.74], [0.0, 3.253, 3.74], [-3.239, 5.233, 3.74], [-3.239, 3.253, 3.74], [1.64, 2.583, 4.631], [-8.117, 5.834, 4.779], [-4.841, 7.877, 4.729], [-4.866, 5.874, 4.697], [-1.624, 2.566, 4.569], [1.626, 5.828, 4.686], [-4.878, 2.643, 4.674], [-1.622, 5.897, 4.603], [-1.694, 5.219, 6.411], [-4.841, 5.165, 6.533], [-1.625, 3.235, 6.404], [1.673, 5.224, 6.564], [1.773, 3.238, 6.518], [-4.762, 8.519, 6.607], [-8.167, 5.261, 6.715], [-4.877, 3.192, 6.569], [-3.226, 2.439, 7.261], [0.047, 2.719, 7.205], [-6.349, 7.842, 7.457], [-0.054, 5.697, 7.36], [-3.247, 5.821, 7.485], [-6.439, 5.815, 7.562], [-0.146, 0.769, 7.701], [-3.167, 7.917, 7.824], [-2.511, 4.931, 9.05], [-2.612, 2.885, 9.064], [0.224, 3.178, 9.167], [-6.065, 7.799, 9.458], [-0.022, 5.197, 9.365], [-6.165, 5.679, 9.652], [-0.762, 1.442, 9.788], [-8.153, 6.234, 9.995], [-3.996, 8.203, 10.28], [-4.495, 4.635, 10.351], [1.882, 3.216, 10.461], [-3.998, 2.632, 10.592], [-2.755, 5.86, 11.239], [2.778, 5.085, 11.086], [-2.053, 2.096, 11.422], [-8.252, 5.409, 11.981], [-1.016, 3.735, 12.349], [-6.185, 7.476, 12.548], [-4.883, 5.034, 12.834], [-4.523, 2.919, 12.579], [1.139, 2.737, 12.898], [1.543, 5.613, 12.884], [-3.433, 7.815, 13.037], [-0.471, 5.664, 13.355], [-6.715, 4.372, 14.654], [-0.886, 2.452, 14.475], [-3.621, 2.452, 14.493], [-5.077, 6.813, 14.742], [-2.174, 5.21, 14.71], [-6.132, 9.156, 14.787], [-7.843, 6.604, 14.906], [-4.971, 4.949, 16.434], [-3.364, 7.613, 16.45], [0.56, 3.735, 16.307], [-1.028, 0.996, 16.507], [-2.35, 3.599, 17.432], [-0.805, 6.275, 17.549], [-6.43, 7.645, 17.527], [-8.017, 4.976, 17.536], [-6.365, 5.781, 19.324], [-4.746, 8.395, 19.34], [-0.698, 4.425, 19.284], [-2.28, 1.824, 19.308], [0.339, 2.136, 19.213], [1.928, 4.739, 19.361], [-3.706, 6.054, 19.278], [-5.317, 3.442, 19.278], [-2.444, 3.686, 21.01], [-0.718, 6.245, 21.074], [-6.432, 7.554, 21.09], [-8.055, 5.004, 21.144], [-5.0, 5.012, 22.172], [-3.313, 7.602, 22.094], [0.546, 3.558, 22.114], [-0.97, 1.182, 22.266]]}}], "notes_on_the_results": {"notes": ["in cell 1 one or more of the contact's atoms have at least four O neighbours, as in their oxide, which the mixed layer's thickness can miss; the barrier is that of this reacted interface", "in cell 1 the two interfaces together hold much more O than the semiconductor's formula gives, as the search could add and remove atoms; a real contact with less O to draw on could have another barrier", "at electron barriers under 0.37 eV the Fermi level is inside r²SCAN's own conduction band, whose electrons may hold the barrier up", "in its cell the two crystals have mixed, so the interface isn't abrupt: the barrier there is that of the mixed layer found, and not of the contact's own crystal and face, and the interface energy includes the heat of that reaction, as far as this thin cell and short search let it go", "the search could add or remove atoms at the chemical potentials given, as if from a reservoir, and the interface energy includes what that gained; had the two crystals been their only source, with pure elements left over, the same cells would give −2.60 J/m², or less if those elements reacted in turn"]}, "run_times": ["structure search with the learned potential PET-MAD, 2 runs (181 to 203 atoms): 725 to 917 s each on 16 vCPUs (AMD EPYC).", "r²SCAN relaxation in our DFT code (181 atoms): 2,940 s on 16 vCPUs (Intel Xeon).", "r²SCAN single point in our DFT code (181 atoms): 4,268 s on 16 vCPUs (Intel Xeon)."]}